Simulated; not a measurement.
{"formula": "Sr8Ca2Mg", "space_group": "C2/m", "property": "plasma frequency and Fermi velocity", "method": {"name": "r²SCAN", "program": "The DFT code and BoltzTraP2 26.3.1", "known_error": "In our tests on 28 metals, its plasma frequencies missed the measured ones by 13% in the median and were mostly too high, most of all in the magnets Fe and FeSn, at 1.7 and 2.6 times the measured."}, "notes": ["BoltzTraP2 interpolated the bands from 791 irreducible k-points. The sums over the Fermi surface are at 300 K, without spin–orbit coupling. The plasma frequency is Drude's, unscreened. All electrons are taken to have one mean free path λ, which isn't calculated. Correlations that make electrons heavier are left out.", "These are the figures of the magnetic order that is given, and can change much with that order."], "caution": "The crystal's structure or ground state is in some doubt; see the notes after the results.", "structure": {"cell": {"a": 23.356, "b": 4.406, "c": 11.081, "beta": 102.18}, "sites": [["Sr", "4i", 0.0969, 0, 0.4768], ["Sr", "4i", 0.186, 0, 0.8918], ["Sr", "4i", 0.3761, 0, 0.8419], ["Sr", "4i", 0.4619, 0, 0.2401], ["Ca", "4i", 0.2598, 0, 0.3622], ["Mg", "2a", 0, 0, 0]], "relaxed_in": "r²SCAN", "starting_structure": "a calculated one from the Alexandria database"}, "values": {"plasma_frequency_eV": 1.29, "rms_fermi_velocity_1e5_m_per_s": 2.06, "resistivity_times_mean_free_path_1e-16_ohm_m2": 69.9, "lowest_plasma_frequency_eV": 0.94, "highest_plasma_frequency_eV": 1.49, "resistivity_times_mean_free_path_along_best_axis_1e-16_ohm_m2": 51.7, "resistivity_times_mean_free_path_along_worst_axis_1e-16_ohm_m2": 113}, "ground_state": {"method": "r²SCAN", "program": "dft", "energy_above_hull_meV_per_atom": 24, "magnetic_order": "ferromagnetic", "kind_of_order_is_decided_in_this_method": false}, "notes_on_the_results": {"notes": ["The plasma frequency is 1.49 eV along b, 1.37 at 14° from [101] and 0.94 at 26° from [10−1], with a root mean square of 1.29.", "The resistivity times λ is 51.7 × 10⁻¹⁶ Ω m² along b, 67.7 at 11° from [101] and 113 at 26° from c, with a harmonic mean of 69.9.", "The mean plasma frequency is 0.76 eV for the majority spin and 1.04 eV for the minority spin, which add in squares. In these sums the two spins have 0.41 and 0.35 states per eV and atom, with root-mean-square velocities of 1.64 and 2.47 × 10⁵ m/s. With one relaxation time, the current's spin polarisation is 31%, in favour of the minority spin.", "The remaining notes are on the crystal's structure and ground state.", "The crystal's relaxation moved far from the starting structure.", "The magnetic order is undecided, since a rougher run with opposed spins, which are slight within the atomic spheres, ended near or below parallel spins and wasn't followed up. DFT often gives a metal weak moments that the real one lacks, so this one's may not be real.", "In its magnetic order, a distortion shifts atoms by up to 0.02 Å, which is averaged out in the structure that is given."]}, "run_times": {"this_property": ["r²SCAN single point with band energies, 7 runs (11 atoms, 192 k-points, spin-polarised): from 2.7 min (bands at 48 k-points) to 4.3 min (bands at 111 k-points) on 16 vCPUs, summing to 23 min.", "BoltzTraP2, band interpolation and Boltzmann transport, 4 runs (11 atoms, 19 bands): from 3 s (48 irreducible k-points) to 6 s (791 irreducible k-points) on 4 vCPUs (AMD EPYC), summing to 15 s.", "Together these used 6.1 vCPU-hours."]}}